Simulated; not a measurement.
{"material": "amorphous Si₀.₉Zr₀.₁O₂ on monolayer WS₂", "family": "amorphous insulators on monolayer channels", "design": {"channel": "WS2", "host": "Si", "guest": "Zr", "share": 0.1, "nitrogen": 0}, "what": "one cell of amorphous Si₀.₉Zr₀.₁O₂", "formula": "Zr4O76Si34", "method": "Quenched from the melt with the learned potential PET-MAD, which also gave the vibrations, and relaxed with its cell in r²SCAN (our DFT code). The gap with vibrations is from one snapshot, so its difference from the gap at rest is noisy. A gap is at Γ. It passes over one filled level for every 20 anions, and up to as many empty ones that are spread over fewer than ten atoms. The optical permittivity is from r²SCAN in VASP.", "check_against_measurements": {"summary": "This method failed its check, against 20 barriers for holes by photoemission on MoS₂ and WS₂ of one or more layers. A change of insulator was 1.31 eV off (root mean square), where 0.5 was allowed and predicting no change gives 1.28. The values were 1.0 eV off, and the worst, one each of TiO₂ and ZnO, 2.5 eV. Three changes of channel on silica were 0.95 eV off, against 0.57. Six conduction edges by internal photoemission were from 0.4 eV too low to 1.4 eV too high. These figures are from before hydrogen was tethered to the anions in the melt. The channel's gap, which the barrier for electrons subtracts, is unchecked, as are the density, the permittivity and the bonds.", "properties": {}}, "caveats": ["By our own rule, a cell is partly crystallised if its cations' strongest Bragg peak is over half a perfect crystal's. Glassy ones have 0.15 to 0.4 of it, and some lie between.", "The hybrid's gaps of these glasses can miss those of real films by about 2 eV either way. Silica's is 9.9 eV against a measured 8.9 (Afanas'ev and Stesmans, 2000)."], "quench_ps": 13.8, "partly_crystallised": false, "density_g_cm3": 2.553, "optical_permittivity_zz": 2.317, "gap_ev": {"r2scan": 5.922, "hse06": 7.168, "dielectric_dependent_pbe0": 9.892, "dielectric_dependent_pbe0_with_vibrations": 9.482}, "cations": {"Si": {"anions_around": 4.0, "median_bond_angstrom": 1.623}, "Zr": {"anions_around": 5.5, "median_bond_angstrom": 2.047}}, "largest_force_left_ev_angstrom": 0.026, "structure_from_learned_potential": {"lattice_angstrom": [[11.879, 0.0, 0.0], [0.0, 11.879, 0.0], [0.0, 0.0, 11.879]], "sites_fractional": [["O", 0.5312, 0.914, 0.2158], ["Si", 0.0389, 0.0127, 0.1932], ["O", 0.3582, 0.0576, 0.0367], ["O", 0.4416, 0.265, 0.9966], ["Si", 0.4134, 0.1687, 0.0877], ["O", 0.4534, 0.2757, 0.335], ["O", 0.8928, 0.75, 0.404], ["O", 0.0124, 0.7432, 0.2029], ["Si", 0.2238, 0.5208, 0.12], ["O", 0.8701, 0.2506, 0.0206], ["O", 0.9206, 0.9512, 0.1662], ["Si", 0.5772, 0.5965, 0.3606], ["O", 0.1456, 0.1255, 0.7378], ["Zr", 0.6517, 0.0276, 0.5091], ["O", 0.615, 0.066, 0.3527], ["O", 0.7089, 0.8689, 0.4991], ["Si", 0.0553, 0.436, 0.9672], ["Si", 0.9989, 0.2017, 0.0247], ["O", 0.2139, 0.9867, 0.8919], ["Zr", 0.0213, 0.0121, 0.4919], ["O", 0.0235, 0.9419, 0.7919], ["O", 0.239, 0.2729, 0.373], ["O", 0.0822, 0.0221, 0.3236], ["O", 0.6818, 0.5667, 0.2732], ["O", 0.1692, 0.4662, 0.4585], ["Si", 0.0546, 0.5371, 0.4772], ["O", 0.1429, 0.9316, 0.1479], ["O", 0.8299, 0.8798, 0.8829], ["Si", 0.0917, 0.7687, 0.5482], ["O", 0.1945, 0.984, 0.5076], ["O", 0.3085, 0.455, 0.0348], ["Si", 0.0061, 0.7193, 0.3347], ["O", 0.9293, 0.733, 0.759], ["O", 0.947, 0.4566, 0.4954], ["O", 0.3482, 0.1665, 0.6604], ["O", 0.0399, 0.339, 0.3319], ["O", 0.6124, 0.5974, 0.4948], ["Si", 0.4473, 0.5485, 0.8189], ["Zr", 0.1254, 0.7715, 0.0877], ["O", 0.7452, 0.4287, 0.0907], ["O", 0.1165, 0.4573, 0.8473], ["Si", 0.2839, 0.8932, 0.5637], ["Si", 0.4832, 0.7693, 0.9637], ["O", 0.2434, 0.6555, 0.1226], ["Si", 0.7904, 0.9096, 0.1658], ["Si", 0.8589, 0.217, 0.5721], ["O", 0.4446, 0.6673, 0.8838], ["O", 0.4886, 0.7338, 0.0954], ["O", 0.7511, 0.3674, 0.8657], ["O", 0.4881, 0.4141, 0.146], ["O", 0.4286, 0.0503, 0.8308], ["Si", 0.4337, 0.399, 0.0218], ["O", 0.8668, 0.5183, 0.7535], ["O", 0.3362, 0.8273, 0.2337], ["Si", 0.5941, 0.0341, 0.2219], ["Si", 0.7896, 0.4057, 0.7376], ["O", 0.8568, 0.3045, 0.6771], ["O", 0.7672, 0.8109, 0.0753], ["O", 0.0056, 0.8673, 0.5787], ["Si", 0.2403, 0.2225, 0.7211], ["Si", 0.9561, 0.8363, 0.8462], ["O", 0.2124, 0.7851, 0.6074], ["Si", 0.8074, 0.8581, 0.4063], ["Si", 0.338, 0.2097, 0.3063], ["O", 0.5192, 0.7118, 0.3163], ["O", 0.3468, 0.9412, 0.6715], ["O", 0.2173, 0.4541, 0.2394], ["O", 0.0327, 0.5889, 0.3516], ["O", 0.8496, 0.274, 0.4467], ["O", 0.5319, 0.0465, 0.6221], ["O", 0.0305, 0.1373, 0.1405], ["O", 0.7532, 0.8513, 0.2822], ["Si", 0.5157, 0.3802, 0.276], ["Si", 0.7332, 0.4466, 0.2271], ["O", 0.4929, 0.4589, 0.9135], ["O", 0.7546, 0.1317, 0.5813], ["O", 0.0585, 0.6378, 0.5677], ["O", 0.7666, 0.6708, 0.8931], ["O", 0.6489, 0.3511, 0.2758], ["Si", 0.168, 0.3851, 0.3472], ["O", 0.5248, 0.1319, 0.157], ["Si", 0.6337, 0.5685, 0.6276], ["Si", 0.4198, 0.0542, 0.6944], ["O", 0.2712, 0.2878, 0.8407], ["Si", 0.7388, 0.7957, 0.9437], ["O", 0.3559, 0.8661, 0.4533], ["Si", 0.8168, 0.3743, 0.9868], ["O", 0.3842, 0.8614, 0.9461], ["O", 0.3199, 0.2231, 0.1716], ["O", 0.7231, 0.6618, 0.6758], ["O", 0.1979, 0.3431, 0.6659], ["Si", 0.8234, 0.6463, 0.7688], ["O", 0.4892, 0.492, 0.3498], ["O", 0.3227, 0.5063, 0.7794], ["Si", 0.3471, 0.9891, 0.9218], ["O", 0.1, 0.5235, 0.0603], ["O", 0.6054, 0.8198, 0.9242], ["O", 0.9226, 0.4569, 0.9634], ["O", 0.8537, 0.4301, 0.2853], ["Zr", 0.2556, 0.936, 0.3331], ["O", 0.9762, 0.1477, 0.5724], ["O", 0.7113, 0.0197, 0.1508], ["Si", 0.2282, 0.4095, 0.7862], ["O", 0.0252, 0.1132, 0.9248], ["O", 0.3399, 0.077, 0.3312], ["Si", 0.9201, 0.3733, 0.3882], ["O", 0.5199, 0.5664, 0.7045], ["O", 0.8745, 0.9767, 0.417], ["O", 0.0812, 0.3092, 0.0111], ["Si", 0.1021, 0.0431, 0.8377], ["O", 0.1083, 0.7869, 0.4051], ["O", 0.0338, 0.7885, 0.9499], ["Si", 0.4678, 0.7937, 0.2181], ["O", 0.6879, 0.4438, 0.6531]]}, "structure_after_r2scan": {"lattice_angstrom": [[11.772, 0.087, 0.218], [0.087, 12.037, 0.189], [0.218, 0.189, 11.647]], "sites_fractional": [["O", 0.5085, 0.9119, 0.2236], ["Si", 0.0268, 0.0128, 0.1939], ["O", 0.3578, 0.0741, 0.0288], ["O", 0.4624, 0.2751, 0.9988], ["Si", 0.4179, 0.1762, 0.0848], ["O", 0.4516, 0.2721, 0.3397], ["O", 0.8957, 0.7527, 0.3961], ["O", 0.0377, 0.7551, 0.1982], ["Si", 0.2267, 0.5112, 0.1211], ["O", 0.8595, 0.2509, 0.0171], ["O", 0.9142, 0.9443, 0.1668], ["Si", 0.5697, 0.5967, 0.3622], ["O", 0.1446, 0.1398, 0.7508], ["Zr", 0.6612, 0.0217, 0.5046], ["O", 0.6171, 0.0547, 0.3466], ["O", 0.6973, 0.8554, 0.5047], ["Si", 0.061, 0.4229, 0.9717], ["Si", 0.9855, 0.1939, 0.0207], ["O", 0.2124, 0.9883, 0.8989], ["Zr", 0.0026, 0.0042, 0.4993], ["O", 0.0345, 0.9417, 0.7829], ["O", 0.2362, 0.2717, 0.3813], ["O", 0.0632, 0.0159, 0.3282], ["O", 0.673, 0.5686, 0.2672], ["O", 0.1646, 0.4636, 0.4668], ["Si", 0.0498, 0.5376, 0.4778], ["O", 0.1447, 0.9499, 0.1493], ["O", 0.8394, 0.8728, 0.8784], ["Si", 0.0834, 0.7636, 0.5525], ["O", 0.1777, 0.98, 0.5081], ["O", 0.3158, 0.45, 0.0326], ["Si", 0.0157, 0.7233, 0.3302], ["O", 0.952, 0.7259, 0.7669], ["O", 0.9382, 0.4617, 0.4923], ["O", 0.3443, 0.1663, 0.6505], ["O", 0.0442, 0.3512, 0.3269], ["O", 0.618, 0.609, 0.4913], ["Si", 0.4583, 0.5604, 0.823], ["Zr", 0.1589, 0.7891, 0.0834], ["O", 0.7412, 0.4325, 0.089], ["O", 0.1358, 0.4629, 0.859], ["Si", 0.2716, 0.8911, 0.5623], ["Si", 0.4841, 0.7735, 0.9637], ["O", 0.2388, 0.6441, 0.1034], ["Si", 0.7857, 0.897, 0.1613], ["Si", 0.8535, 0.2163, 0.5742], ["O", 0.4373, 0.6779, 0.8851], ["O", 0.4878, 0.7342, 0.0974], ["O", 0.7506, 0.3789, 0.8638], ["O", 0.4905, 0.4211, 0.1556], ["O", 0.4278, 0.0463, 0.8199], ["Si", 0.447, 0.4057, 0.027], ["O", 0.8811, 0.5171, 0.747], ["O", 0.3135, 0.8206, 0.2195], ["Si", 0.5859, 0.0224, 0.2184], ["Si", 0.7961, 0.4124, 0.7327], ["O", 0.8555, 0.3048, 0.6762], ["O", 0.7719, 0.7971, 0.0737], ["O", 0.9879, 0.856, 0.5802], ["Si", 0.2451, 0.2292, 0.724], ["Si", 0.9715, 0.8342, 0.8465], ["O", 0.201, 0.7846, 0.6144], ["Si", 0.7981, 0.8493, 0.4079], ["Si", 0.3357, 0.2102, 0.3087], ["O", 0.4983, 0.7056, 0.3188], ["O", 0.3352, 0.9432, 0.6653], ["O", 0.2384, 0.4582, 0.2504], ["O", 0.0395, 0.5935, 0.3489], ["O", 0.8571, 0.2738, 0.4449], ["O", 0.5263, 0.0395, 0.6063], ["O", 0.0088, 0.1386, 0.1464], ["O", 0.7432, 0.844, 0.2835], ["Si", 0.5151, 0.3808, 0.2876], ["Si", 0.7301, 0.4502, 0.2271], ["O", 0.5097, 0.4758, 0.9214], ["O", 0.7447, 0.1377, 0.5816], ["O", 0.0513, 0.634, 0.57], ["O", 0.7722, 0.667, 0.8872], ["O", 0.6502, 0.3534, 0.2853], ["Si", 0.1726, 0.3879, 0.3534], ["O", 0.5225, 0.1264, 0.1562], ["Si", 0.6495, 0.583, 0.6242], ["Si", 0.4128, 0.0514, 0.682], ["O", 0.2891, 0.2881, 0.8413], ["Si", 0.7447, 0.789, 0.9395], ["O", 0.3415, 0.8651, 0.4453], ["Si", 0.8157, 0.3781, 0.9845], ["O", 0.3842, 0.8695, 0.958], ["O", 0.3228, 0.2314, 0.1712], ["O", 0.7483, 0.6674, 0.6639], ["O", 0.207, 0.3524, 0.6714], ["Si", 0.8413, 0.6451, 0.7641], ["O", 0.4887, 0.4875, 0.367], ["O", 0.3424, 0.5062, 0.7783], ["Si", 0.3469, 0.9958, 0.9225], ["O", 0.1002, 0.4835, 0.0835], ["O", 0.6101, 0.8174, 0.9208], ["O", 0.9284, 0.4524, 0.9627], ["O", 0.8524, 0.4363, 0.2819], ["Zr", 0.2406, 0.941, 0.3282], ["O", 0.9666, 0.1379, 0.5825], ["O", 0.6987, 0.9993, 0.1357], ["Si", 0.2459, 0.4124, 0.7909], ["O", 0.0085, 0.0943, 0.9318], ["O", 0.3285, 0.0777, 0.3292], ["Si", 0.9204, 0.3789, 0.3851], ["O", 0.5387, 0.5891, 0.7111], ["O", 0.8511, 0.9739, 0.4251], ["O", 0.0769, 0.2894, 0.9891], ["Si", 0.1001, 0.0429, 0.8403], ["O", 0.1102, 0.7866, 0.4081], ["O", 0.0526, 0.7988, 0.9532], ["Si", 0.4512, 0.7906, 0.2192], ["O", 0.6979, 0.4564, 0.6471]]}, "run_times": ["r²SCAN and HSE06 on the channel in our DFT code, 2 runs (3 to 12 atoms): 22 to 28 s each on 16 vCPUs (AMD EPYC, Intel Xeon).", "melt, quench and vibrations of the glass with PET-MAD, 6 runs (114 atoms): 2,374 to 2,482 s each on 4 vCPUs (AMD EPYC).", "r²SCAN relaxation of the glass in our DFT code, 6 runs (114 atoms): 124 to 277 s each on 16 vCPUs (AMD EPYC, Intel Xeon).", "levels of the glass in our DFT code, once with HSE06 and twice with dielectric-dependent PBE0, 6 runs (114 atoms): 188 to 464 s each on 16 vCPUs (AMD EPYC, Intel Xeon).", "melt and quench of the film with PET-MAD, 16 runs (135 atoms): 1,825 to 2,632 s each on 4 vCPUs (AMD EPYC).", "relaxation of the sheet on the film with PET-MAD and D3, 16 runs (171 atoms): 343 to 940 s each on 4 vCPUs (AMD EPYC).", "r²SCAN+rVV10 relaxation of the stack in our DFT code, 16 runs (171 atoms): 66 to 147 s each on 16 vCPUs (AMD EPYC, Intel Xeon)."]}